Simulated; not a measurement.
{"formula": "AgAu2Sn2", "space_group": "Immm", "property": "electric field gradients and quadrupole couplings", "method": {"name": "r²SCAN", "program": "dft", "known_error": "These runs use's own PAW data, which differ from the ground state's."}, "notes": ["The gradients are for atoms at rest. Vzz is the tensor's principal value of largest size. A coupling is the size of eQVzz/h, for the isotope's tabulated quadrupole moment Q (Stone, IAEA, INDC(NDS)-0833, 2021).", "Spin–orbit coupling is left out, which can move the gradients at and beside Au and Sn. In our tests it moved some heavy elements' by next to nothing, and Bi's in Bi₂Se₃ by over half."], "caution": "Some of these results are doubtful; see the notes after them.", "values": {"sites": {"Ag": {"Vzz_1e21_V_per_m2": 6.59, "asymmetry": 0.3}, "Au": {"Vzz_1e21_V_per_m2": 5.83, "asymmetry": 0.25, "Vzz_axis": "along a", "isotope": "197Au", "quadrupole_coupling_size_MHz": 77.2, "highest_NQR_line_MHz": 39.0}, "Sn": {"Vzz_1e21_V_per_m2": 3.68, "asymmetry": 0.44}}}, "structure": {"cell": {"a": 4.097, "b": 3.989, "c": 13.811}, "sites": [["Ag", "2a", 0, 0, 0], ["Au", "4j", 0.5, 0, 0.3574], ["Sn", "4j", 0.5, 0, 0.1568]], "relaxed_in": "r²SCAN", "starting_structure": "a calculated one from the Alexandria database"}, "ground_state": {"method": "r²SCAN", "program": "dft", "energy_above_hull_meV_per_atom": 78, "magnetic_order": "none"}, "notes_on_the_results": {"notes": ["At Au, a coarser mesh of k-points changes the gradient by 5%.", "By Löwdin's projections in the DFT code, Au's d orbitals hold 9.65 electrons, and dxy + dx²−y² − (dxz + dyz)/2 − dz² is +0.02, with z along the axis of Vzz. These counts move charge from anions to cations, so they compare only between sites with like neighbours, and to about 0.03 electron. A positive imbalance makes Vzz more positive, but uneven p orbitals, which aren't counted, often outweigh it.", "The gradient at Au is less sure than the known error says. Those of linear gold(I) were 11 to 38% too small, and those of square-planar gold(III) up to 1.9 mm/s off, most of all where the measured one is near zero.", "At Ag and Sn, a coarser mesh of k-points may change the gradient by up to a quarter, or by 0.04 × 10²¹ V/m² where it is small."]}, "run_times": {"this_property": ["r²SCAN single point with electric field gradients (5 atoms, 3,456 k-points): 90 s on 4 vCPUs (Intel Xeon).", "r²SCAN single point with electric field gradients on a coarser k-mesh as a check (5 atoms, 1,728 k-points): 49 s on 4 vCPUs (Intel Xeon).", "r²SCAN single point (5 atoms, 768 k-points): 17 s on 4 vCPUs (AMD EPYC).", "Together these used 10 vCPU-minutes."]}}